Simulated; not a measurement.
{"formula": "Fe2Rh3Ir4", "space_group": "C2/m", "property": "orbital make-up of the electronic states", "method": {"name": "r²SCAN, with Löwdin's projections of the states", "program": "our DFT code", "known_error": "In our tests on 61 crystals, our DFT code and VASP agreed within 0.05 eV on a centre and 1 point on a share nine times in ten, but another choice of orbitals often changes a share by 10 to 60% of itself, and typically moves a centre by 0.1 eV, or by 0.3 for an early metal's d and 0.7 for a metal's p."}, "notes": ["Our DFT code projects the states on free atoms' orbitals, made orthogonal by Löwdin's method, and our own script averages over energy, so counts and shares are approximate.", "A shell's centre is the mean energy of the middle 80% of its filled states, over all its element's atoms, and its marks are the means around their 10% and 90% points. Its count includes its share of the bonds, so a formally empty shell has one too.", "Energies are from the Fermi level, and states are counted down to −12 eV. A shell may have gaps between its marks, so its centre is a mean and needn't be a level. Weight in a distant band can pull a mark far out, and the centre too.", "Densities of states are of both spins, and are converged to about 5%, except beside narrow peaks and in dips. Those at the Fermi level are averaged over about 0.1 eV, so beside a steep edge they take in its tail.", "The rest of the states lies in shells that aren't named, such as most elements' outer s, or in no orbital, as between the atoms. Most metals' empty p shells aren't projected on, so their neighbours' counts and shares take in part of that weight.", "These states are calculated without spin–orbit coupling, which would split Ir 5d.", "The remaining notes are on the crystal's structure and ground state.", "r²SCAN puts the magnetic metals Cr, Fe and Co too low in energy beside many of their compounds, so one that has been made can seem unstable, most of all where that element is among its competing phases.", "r²SCAN can give a metal moments that are too large, or that the real one lacks, and can choose the wrong order."], "values": {"filled_shells": {"Fe 3d": {"electrons_per_atom": 6.5, "centre_eV": -3.59, "lower_mark_eV": -5.6, "upper_mark_eV": -1.1}, "Rh 4d": {"electrons_per_atom": 8.2, "centre_eV": -3.17, "lower_mark_eV": -5.9, "upper_mark_eV": -0.8}, "Ir 5d": {"electrons_per_atom": 7.9, "centre_eV": -3.73, "lower_mark_eV": -6.4, "upper_mark_eV": -0.9}}, "states_at_the_fermi_level_per_eV_per_atom": 0.91, "mean_states_per_eV_per_atom_in_ranges_from_the_fermi_level": {"−1.5 to 0 eV": 1.02, "−0.3 to 0 eV": 0.87, "0 to 0.3 eV": 0.93, "0 to 1.5 eV": 1.05}, "shares_at_the_fermi_level_percent": {"Ir 5d": 47, "Rh 4d": 33, "Fe 3d": 13, "the rest": 7}, "states_at_the_fermi_level_per_eV_per_atom_of_its_element": {"Fe 3d": 0.54, "Rh 4d": 0.9, "Ir 5d": 0.96}}, "structure": {"cell": {"a": 14.116, "b": 2.71, "c": 7.177, "beta": 115.63}, "sites": [["Fe", "4i", 0.3381, 0, 0.9969], ["Rh", "2a", 0, 0, 0], ["Rh", "4i", 0.1531, 0, 0.6901], ["Ir", "4i", 0.183, 0, 0.3337], ["Ir", "4i", 0.4792, 0, 0.663]], "relaxed_in": "r²SCAN", "starting_structure": "a calculated one from the Alexandria database"}, "ground_state": {"method": "r²SCAN", "program": "our DFT code", "energy_above_hull_meV_per_atom": 46, "magnetic_order": "antiferromagnetic"}, "notes_on_the_results": {"notes": ["Within 1.5 eV of the Fermi level the density of states, per eV and atom and averaged over about 0.1 eV, is highest (1.23) at +1.35 eV. Within 1.5 eV of the Fermi level it is lowest (0.84) at −0.20 eV."]}, "run_times": {"this_property": ["Our DFT code, r²SCAN single point with density of states (18 atoms, 13×13×13 k-mesh, 25×25×25 k-mesh for the density of states, spin-polarised): 11 min on 32 vCPUs (AMD EPYC)."]}}